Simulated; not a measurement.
{"formula": "PtGeSe", "space_group": "Pca2_1", "property": "quasiparticle band gap", "method": {"name": "G₀W₀ from r²SCAN with the DFT code's correction for the incomplete basis, without phonons or spin–orbit coupling, but for the values that name the coupling", "program": "The DFT code, with the basis correction from", "known_error": "In our tests on 13 compounds of Ru, Pd, Os, Ir or Pt, G₀W₀ from r²SCAN with the basis correction and the self-energy's diagonal alone missed 8 measured band gaps by 0.1 eV on average (by 13% in the median) and by 0.3 at worst, and was too wide in 5 and too narrow in 3. It lay from 0.12 eV below to 0.54 eV above the 5 measured optical gaps, which excitons can lower, and differed from them by 10% in the median. Spin–orbit coupling was included in those tests."}, "notes": ["For the gap with spin–orbit coupling, each band edge is moved as the coupling moves it in r²SCAN.", "Coordinates of k are in the reciprocal axes of the conventional cell."], "values": {"band_gap_eV": 0.8, "gap_type": "indirect", "valence_top_at": "near k = (0.38, 0.36, 0)", "conduction_bottom_at": "near k = (0.42, 0.5, 0.4)", "least_direct_gap_eV": 1.39, "least_direct_gap_at": "near k = (0, 0.2, 0)", "numerical_error_eV": 0.25, "quasiparticle_weight_at_valence_top": 0.78, "quasiparticle_weight_at_conduction_bottom": 0.78, "gap_between_the_same_states_in_r²SCAN_eV": 0.61, "gap_between_the_same_states_with_bare_exchange_eV": 4.5, "band_gap_with_spin_orbit_eV": 0.79, "least_direct_gap_with_spin_orbit_eV": 1.32}, "structure": {"cell": {"a": 6.054, "b": 6.111, "c": 6.025}, "sites": [["Pt", "4a", -0.0095, 0.2605, 0], ["Ge", "4a", 0.1177, 0.6253, 0.1212], ["Se", "4a", 0.1166, 0.1368, 0.3886]], "relaxed_in": "r²SCAN", "starting_structure": "a measured one from the Crystallography Open Database"}, "ground_state": {"method": "r²SCAN", "program": "dft", "energy_above_hull_meV_per_atom": 0, "band_gap_eV": 0.61, "band_gap_with_spin_orbit_eV": 0.6, "magnetic_order": "none"}, "notes_on_the_results": {"notes": ["On 54 k-points, with the screening and the empty bands cut off at 100 eV, G₀W₀'s gap is an unconverged 1.11 eV between the final edge states. Extrapolating the mesh, from 32 and 54 points, changes that by 0.00 eV. The DFT code's own correction for the incomplete basis, taken from two further runs on that finer mesh, one without it and one with it and with the program's own choice of bands and screening cutoff, changes it by −0.32 eV. An edge lies between the mesh's points, where the correction is interpolated. The numerical error is about ±0.25 eV, mostly from the basis. The basis's share of that error isn't measured for this crystal, but is taken as 40% of the correction, and at least 0.25 eV.", "The compact d levels of Pt converge very slowly with the basis in GW, so where they form a band edge, the gap rests on the DFT code's correction for that basis, and may be off by a few tenths of an eV. Its accuracy isn't established for Pt, where the error may be larger.", "Spin–orbit coupling changes r²SCAN's gap by under 0.02 eV.", "As is usual, this G₀W₀ takes only the self-energy's diagonal, and linearises the quasiparticle equation. The weights Z are from the runs without the basis correction.", "The DFT code gives the quasiparticle levels and their correction for the basis, and our own scripts extrapolate them in k-points and interpolate them onto a denser mesh of k-points."]}, "run_times": {"this_property": ["G₀W₀@r²SCAN quasiparticle energies with their ground state, 2 runs (12 atoms, 602 bands, 100 eV screening cutoff): 42 s (32 k-points) and 63 s (54 k-points) on 16 vCPUs (AMD EPYC).", "r²SCAN single point with band energies, 2 runs (12 atoms, 96 k-points): 15 s (bands at 5 k-points) and 18 s (bands at 20 k-points) on 4 vCPUs (AMD EPYC).", "G₀W₀@r²SCAN quasiparticle energies without the basis correction, with their ground state (12 atoms, 54 k-points, 602 bands, 100 eV screening cutoff): 9.5 min on 4 vCPUs (Intel Xeon).", "G₀W₀@r²SCAN quasiparticle energies with the basis correction, with their ground state (12 atoms, 54 k-points, 415 bands, 100 eV screening cutoff): 9.0 min on 4 vCPUs (Intel Xeon).", "r²SCAN+SOC single point with band energies (12 atoms, 96 k-points, with a search for the band edges over many further k-points): 25 s on 16 vCPUs (AMD EPYC).", "Together these used 1.8 vCPU-hours."]}}